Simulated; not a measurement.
{"formula": "CrCo3", "space_group": "Pmmn", "property": "plasma frequency and Fermi velocity", "method": {"name": "r²SCAN", "program": "The DFT code and BoltzTraP2 26.3.1", "known_error": "In our tests on 28 metals, its plasma frequencies missed the measured ones by 13% in the median and were mostly too high, most of all in the magnets Fe and FeSn, at 1.7 and 2.6 times the measured."}, "notes": ["BoltzTraP2 interpolated the bands from 952 irreducible k-points. The sums over the Fermi surface are at 300 K, without spin–orbit coupling. The plasma frequency is Drude's, unscreened. All electrons are taken to have one mean free path λ, which isn't calculated. Correlations that make electrons heavier are left out.", "These are the figures of the magnetic order that is given, and can change much with that order.", "The remaining notes are on the crystal's structure and ground state.", "r²SCAN puts the magnetic metals Cr, Fe and Co too low in energy beside many of their compounds, so one that has been made can seem unstable, most of all where that element is among its competing phases.", "r²SCAN can give a metal moments that are too large, or that the real one lacks, and can choose the wrong order."], "caution": "The crystal's structure or ground state is in some doubt; see the notes after the results.", "structure": {"origin_choice": 2, "cell": {"a": 4.038, "b": 5.003, "c": 4.392}, "sites": [["Cr", "2a", 0.25, 0.25, 0.1604], ["Co", "2b", 0.25, 0.75, 0.1795], ["Co", "4e", 0.25, 0.0015, 0.6609]], "relaxed_in": "r²SCAN", "starting_structure": "a calculated one from the Alexandria database"}, "values": {"plasma_frequency_eV": 4.14, "rms_fermi_velocity_1e5_m_per_s": 3.18, "resistivity_times_mean_free_path_1e-16_ohm_m2": 10.3, "lowest_plasma_frequency_eV": 3.6, "highest_plasma_frequency_eV": 4.6, "resistivity_times_mean_free_path_along_best_axis_1e-16_ohm_m2": 8.94, "resistivity_times_mean_free_path_along_worst_axis_1e-16_ohm_m2": 12.4, "spin_polarisation_of_current_percent": 19}, "ground_state": {"method": "r²SCAN", "program": "dft", "energy_above_hull_meV_per_atom": 157, "magnetic_order": "ferrimagnetic"}, "notes_on_the_results": {"notes": ["The plasma frequency is 4.60 eV along a, 4.15 along b and 3.60 along c, with a root mean square of 4.14.", "The resistivity times λ is 8.94 × 10⁻¹⁶ Ω m² along a, 10.1 along b and 12.4 along c, with a harmonic mean of 10.3.", "The mean plasma frequency is 3.19 eV for the majority spin and 2.64 eV for the minority spin, which add in squares. In these sums the two spins have 0.24 and 0.48 states per eV and atom, with root-mean-square velocities of 4.26 and 2.48 × 10⁵ m/s. With one relaxation time, the current's spin polarisation is 19%, in favour of the majority spin.", "The remaining notes are on the crystal's structure and ground state.", "Another structure of this formula, one from the Materials Project in space group P6_3/mmc, lies 17 meV per atom below the crystal."]}, "run_times": {"this_property": ["r²SCAN single point with band energies, 6 runs (8 atoms, 1,008 k-points, spin-polarised): from 13 s (bands at 476 k-points) to 25 s (bands at 320 k-points) on 16 vCPUs, summing to 1.9 min.", "BoltzTraP2, band interpolation and Boltzmann transport, 3 runs (8 atoms, 16 bands): from 8 s (144 irreducible k-points) to 17 s (952 irreducible k-points) on 4 vCPUs (AMD EPYC), summing to 34 s.", "Together these used 33 vCPU-minutes."]}}